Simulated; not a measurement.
{"formula": "Te5Br2", "space_group": "C2/c", "property": "electric field gradients and quadrupole couplings", "method": {"name": "r²SCAN+rVV10", "program": "dft", "known_error": "In our tests on 74 crystals, 83 quadrupole couplings of various elements lay typically 10% from the measured ones, and within 25% four times in five, though small ones can be far off."}, "notes": ["The gradients are for atoms at rest. Vzz is the tensor's principal value of largest size. A coupling is the size of eQVzz/h, for the isotope's tabulated quadrupole moment Q (Stone, IAEA, INDC(NDS)-0833, 2021). A site's number counts its element's sites in the structure's order.", "Spin–orbit coupling is left out, which can move the gradients at and beside Te. In our tests it moved some heavy elements' by next to nothing, and Bi's in Bi₂Se₃ by over half.", "The remaining notes are on the crystal's structure and ground state.", "Without spin–orbit coupling, a narrow gap in r²SCAN+rVV10 of a compound of Sb, Te, Hg or Tl can be too wide as well as too narrow."], "caution": "The crystal's structure or ground state is in some doubt; see the notes after the results.", "structure": {"cell": {"a": 16.212, "b": 7.852, "c": 7.914, "beta": 106.91}, "sites": [["Te", "4e", 0, 0.1819, 0.25], ["Te", "8f", 0.1163, 0.0864, 0.757], ["Te", "8f", 0.2431, 0.0097, 0.0877], ["Br", "8f", 0.1155, 0.4503, 0.0755]], "relaxed_in": "r²SCAN+rVV10", "starting_structure": "a calculated one from the Alexandria database"}, "values": {"sites": {"Te1": {"Vzz_1e21_V_per_m2": -87.5, "asymmetry": 0.18}, "Te2": {"Vzz_1e21_V_per_m2": 27.9, "asymmetry": 0.75}, "Te3": {"Vzz_1e21_V_per_m2": -109, "asymmetry": 0.06}, "Br": {"Vzz_1e21_V_per_m2": -20.9, "asymmetry": 0.66, "Vzz_axis": "at 83° to its shortest bond (to Te)", "isotope": "79Br", "quadrupole_coupling_size_MHz": 156, "highest_NQR_line_MHz": 83.5}}}, "ground_state": {"method": "r²SCAN+rVV10", "program": "dft", "energy_above_hull_meV_per_atom": 62, "magnetic_order": "none"}, "notes_on_the_results": {"notes": ["By Löwdin's projections, Br's p orbital along the axis of Vzz holds 1.93 electrons, and the two across it 1.73 each on average. These counts move charge from anions to cations, so they compare only between sites with like neighbours, and to about 0.03 electron. In our tests such counts followed large changes of a gradient, but not always those of about 10%.", "The remaining notes are on the crystal's structure and ground state.", "The crystal's relaxation moved far from the starting structure."]}, "run_times": {"this_property": ["r²SCAN+rVV10 single point with electric field gradients (14 atoms, 96 k-points): 22 s on 16 vCPUs (Intel Xeon).", "r²SCAN+rVV10 single point (14 atoms, 96 k-points): 24 s on 16 vCPUs (Intel Xeon).", "Together these used 12 vCPU-minutes."]}}